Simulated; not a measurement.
{"material": "amorphous SiO₂/largely crystalline HfO₂ with an oxide layer of 50% La and 50% Ta", "family": "dipole layers between amorphous silica and largely crystalline hafnia", "design": {"dopant": "La", "codopant": "Ta", "share": 50}, "added_cations_1e14_per_cm2": {"La": 3.63, "Ta": 3.63}, "method": "Learned potentials made this structure. NEP89 quenched the two films, and PET-MAD relaxed them, and then, with every mass set to 25 u, melted the middle of the stack at 5000 K, held it at 3200 K for 4.5 ps, cooled it to 1400 K in 9 ps and then to 100 K, and relaxed it. r²SCAN at 500 eV (PAW, Γ point, dipole correction) then relaxed it for up to 12 steps, towards 0.12 eV/Å. Atoms tagged 0 stayed where the potentials put them, and those tagged 2 moved as one body. The undoped stacks' and crystalline oxides' values were calculated beforehand in the DFT code, with the same PAW files. A threshold shift is the vacuum step of a blank, which is the same stack with a layer of HfO₂, less this stack's.", "check_against_measurements": "This method missed its check: for six elements, differences between mean shifts were 0.32 V off, where 0.25 was allowed and predicting no change gives 0.44. That supports a large change's direction, and not its size. The other quantities are unchecked.", "limits": "There is no silicon channel, gate metal or fixed charge, and the layer was put at the interface by hand. The potentials have no explicit long-range electrostatics. PET-MAD's energies favour large dipoles more than r²SCAN's do, so it probably exaggerates differences between layers. The slab's free faces can set its gap. The melt's height is fixed by an assumed volume for each oxide, which the added thickness mostly repeats.", "note": "This is one small glass. Its step scatters from glass to glass by 0.6 to 1.2 V, depending on the layer, so only the mean of many is a prediction. A state's shares are as the DFT code divides it among the atoms, and another division would give other shares.", "zero_of_the_shifts": "The blank only adds HfO₂ to HfO₂, which should shift nothing, yet its vacuum step lies 0.26 ± 0.05 V from that of the stack with no layer, for an unknown cause. So the zero of these shifts is unsure by about that much, and those from the blank were mostly more negative than the measured ones.", "threshold_shift_of_all_cells_V": {"mean": -0.384, "standard_error": 0.066, "cells": 128, "mean_from_the_stack_with_no_layer": -0.119}, "r2SCAN": {"vacuum_step_hafnia_less_silica_eV": -0.92, "slab_gap_eV": 3.482, "highest_filled_state_shares": {"O": 0.95, "Si": 0.0, "Hf": 0.04, "Ta": 0.01, "La": 0.0}, "lowest_empty_state_shares": {"O": 0.34, "Si": 0.04, "Hf": 0.01, "Ta": 0.59, "La": 0.02}, "threshold_shift_V": -0.985, "largest_force_left_eV_per_angstrom": 0.075, "dopants": {"La": {"effective_coordination_number": 5.3, "oxygen_bond_angstrom": 2.425, "share_of_its_oxygens_on_Si": 0.62, "share_of_its_oxygens_on_Hf": 0.12}, "Ta": {"effective_coordination_number": 5.48, "oxygen_bond_angstrom": 1.968, "share_of_its_oxygens_on_Si": 0.32, "share_of_its_oxygens_on_Hf": 0.55}}, "Si_O_Si_bridges": 42, "oxygens_on_one_Si": 13, "O_O_bonds": 0}, "structure_from_the_learned_potentials": {"cell_angstrom": [10.5, 10.5, 30.0], "elements": "O O O O O Si O Si O O O O Si O Si O Si O Si O O O O Si O Si Si Si O Si O O O Si O Si Si O Si Si O O Si O O Si O Si O O O O O O O Si Si O O O O Si O O O O O O Si O O Si O Hf O O O O Hf Hf O O Hf O O Hf O O Hf O Hf O O O O O Hf O Hf O O O O O O O Hf O O O Hf Hf Hf O O Hf O Hf Hf O O O Hf Hf Hf O O O O O O Hf Hf Hf O O Hf O O O O O O Hf Ta O O Ta O O O La O La O O Ta O O O La O La O O O O Ta", "tags": "000101110101011001100000000101101110000000101101110011000101111110111101122221211211221121212222121122221221211221121212221111222112111211111212111111111111111111111111", "positions_angstrom": [[1.98, 3.914, 8.122], [7.871, 2.614, 8.24], [5.545, 5.747, 6.744], [4.795, 7.519, 10.04], [4.013, 0.08, 6.164], [4.413, 4.299, 10.076], [3.893, 7.306, 12.359], [2.655, 8.239, 11.82], [9.98, 6.447, 5.362], [5.91, 9.421, 13.325], [4.756, 4.007, 8.512], [6.246, 2.234, 12.425], [0.583, 4.335, 8.852], [7.898, 0.135, 12.442], [1.416, 5.288, 16.045], [0.914, 9.46, 9.101], [7.845, 2.907, 6.625], [1.687, 4.489, 12.6], [2.17, 10.306, 9.671], [8.814, 4.104, 6.104], [8.344, 1.584, 5.789], [6.611, 7.559, 8.421], [1.002, 4.284, 5.708], [5.262, 9.753, 6.78], [1.362, 9.98, 6.588], [8.335, 0.04, 6.312], [10.143, 5.045, 6.202], [2.332, 0.547, 12.4], [5.351, 8.254, 6.156], [5.147, 6.774, 11.423], [3.904, 0.918, 12.476], [2.798, 0.661, 8.415], [8.496, 8.318, 12.787], [7.782, 1.728, 12.189], [4.284, 2.865, 10.805], [9.176, 7.733, 6.0], [5.084, 4.227, 6.942], [10.095, 8.07, 7.297], [2.203, 3.553, 6.534], [0.196, 9.522, 7.653], [6.27, 3.27, 6.374], [4.989, 9.603, 8.367], [4.662, 2.349, 12.298], [9.394, 0.018, 7.567], [8.355, 1.952, 10.703], [1.792, 5.452, 11.303], [2.123, 1.965, 6.229], [7.134, 9.076, 12.225], [1.522, 7.052, 11.63], [3.053, 5.165, 10.34], [6.756, 10.362, 6.651], [8.835, 9.25, 5.383], [5.198, 3.436, 16.868], [8.333, 4.495, 10.15], [10.26, 2.956, 9.024], [2.582, 0.539, 6.816], [6.294, 7.138, 6.874], [6.683, 9.293, 10.582], [7.734, 7.048, 6.193], [5.41, 5.199, 11.029], [5.187, 8.695, 15.717], [6.032, 9.871, 14.893], [10.198, 8.759, 15.066], [2.973, 9.122, 10.472], [1.768, 0.808, 10.893], [10.331, 5.324, 7.805], [8.902, 5.536, 13.753], [0.561, 5.117, 10.291], [8.684, 3.054, 9.564], [5.367, 0.746, 15.439], [3.7, 4.014, 6.126], [5.804, 8.597, 9.389], [5.353, 2.578, 20.821], [1.86, 7.266, 23.11], [5.358, 0.583, 24.638], [0.11, 0.896, 22.812], [5.357, 3.39, 24.576], [2.025, 5.266, 17.532], [8.861, 2.016, 23.105], [5.385, 6.393, 19.317], [1.61, 4.463, 20.312], [1.858, 0.583, 24.633], [3.457, 3.169, 20.37], [4.842, 6.542, 17.217], [5.362, 8.643, 24.584], [5.361, 7.267, 23.114], [2.828, 5.133, 15.101], [1.183, 8.75, 18.56], [3.611, 9.932, 24.209], [0.063, 6.605, 19.276], [0.112, 9.934, 24.208], [7.088, 7.51, 18.946], [3.61, 0.897, 22.818], [8.86, 5.831, 24.635], [5.355, 5.829, 24.638], [7.114, 8.675, 22.633], [4.781, 5.06, 15.904], [0.11, 6.149, 22.816], [1.642, 0.423, 18.622], [1.855, 2.126, 21.038], [1.858, 5.83, 24.631], [3.61, 6.15, 22.815], [1.856, 3.39, 24.57], [7.109, 6.151, 22.822], [1.516, 1.598, 13.378], [3.603, 3.42, 22.62], [0.107, 4.679, 24.2], [2.117, 10.103, 20.36], [0.11, 8.67, 22.63], [0.161, 1.809, 18.919], [0.071, 3.114, 20.498], [3.606, 4.68, 24.202], [5.359, 2.015, 23.109], [8.842, 2.16, 21.057], [3.931, 5.032, 19.638], [7.111, 9.933, 24.214], [3.467, 10.236, 17.469], [1.859, 2.015, 23.102], [4.25, 1.702, 16.812], [1.863, 8.641, 24.579], [8.858, 3.392, 24.574], [0.105, 3.421, 22.617], [2.044, 6.095, 19.377], [7.388, 9.193, 20.077], [0.131, 8.483, 20.422], [5.498, 9.929, 20.414], [7.108, 3.424, 22.623], [7.11, 0.901, 22.824], [8.862, 8.642, 24.587], [9.187, 4.531, 19.98], [3.175, 1.987, 18.649], [7.108, 4.681, 24.207], [7.267, 3.26, 20.353], [3.808, 9.029, 20.656], [9.385, 9.975, 19.908], [8.865, 0.584, 24.635], [8.836, 0.932, 18.071], [1.962, 7.452, 20.969], [2.846, 2.329, 15.645], [8.478, 5.367, 17.315], [7.351, 10.186, 18.388], [3.618, 8.674, 22.628], [5.169, 7.357, 21.007], [8.861, 7.269, 23.115], [0.309, 8.362, 16.791], [7.661, 2.413, 18.663], [8.662, 2.393, 13.372], [3.876, 8.409, 17.028], [3.7, 7.823, 18.932], [6.863, 5.122, 19.648], [0.706, 3.954, 15.31], [8.193, 7.298, 15.083], [7.583, 9.676, 15.27], [8.367, 3.828, 15.302], [9.187, 7.861, 17.496], [6.536, 7.245, 12.058], [8.649, 6.145, 18.947], [4.011, 3.325, 13.446], [0.331, 6.452, 15.973], [0.222, 10.417, 17.062], [9.498, 0.334, 14.496], [2.146, 9.458, 12.821], [8.759, 6.126, 11.66], [8.833, 7.576, 20.859], [2.347, 7.997, 16.205], [8.792, 1.695, 16.208], [6.435, 5.36, 15.03], [2.158, 3.313, 14.125]]}, "structure_after_r2SCAN": {"cell_angstrom": [10.5, 10.5, 30.0], "elements": "O O O O O Si O Si O O O O Si O Si O Si O Si O O O O Si O Si Si Si O Si O O O Si O Si Si O Si Si O O Si O O Si O Si O O O O O O O Si Si O O O O Si O O O O O O Si O O Si O Hf O O O O Hf Hf O O Hf O O Hf O O Hf O Hf O O O O O Hf O Hf O O O O O O O Hf O O O Hf Hf Hf O O Hf O Hf Hf O O O Hf Hf Hf O O O O O O Hf Hf Hf O O Hf O O O O O O Hf Ta O O Ta O O O La O La O O Ta O O O La O La O O O O Ta", "tags": "000101110101011001100000000101101110000000101101110011000101111110111101122221211211221121212222121122221221211221121212221111222112111211111212111111111111111111111111", "positions_angstrom": [[1.98, 3.914, 8.122], [7.871, 2.614, 8.24], [5.545, 5.747, 6.744], [4.833, 7.498, 10.028], [4.013, 0.08, 6.164], [4.467, 4.28, 10.075], [4.039, 7.269, 12.352], [2.769, 8.157, 11.811], [9.98, 6.447, 5.362], [6.035, 9.288, 13.137], [4.756, 4.007, 8.512], [6.377, 2.216, 12.371], [0.583, 4.335, 8.852], [7.963, 0.067, 12.317], [1.627, 5.059, 15.911], [0.914, 9.46, 9.101], [7.845, 2.907, 6.625], [1.822, 4.295, 12.478], [2.208, 10.252, 9.655], [8.814, 4.104, 6.104], [8.344, 1.584, 5.789], [6.611, 7.559, 8.421], [1.002, 4.284, 5.708], [5.262, 9.753, 6.78], [1.362, 9.98, 6.588], [8.335, 0.04, 6.312], [10.143, 5.045, 6.202], [2.472, 0.468, 12.374], [5.351, 8.254, 6.156], [5.267, 6.743, 11.381], [4.016, 0.922, 12.479], [2.798, 0.661, 8.415], [8.712, 8.304, 12.515], [7.88, 1.66, 12.096], [4.347, 2.848, 10.808], [9.176, 7.733, 6.0], [5.084, 4.227, 6.942], [10.095, 8.07, 7.297], [2.203, 3.553, 6.534], [0.196, 9.522, 7.653], [6.27, 3.27, 6.374], [4.989, 9.603, 8.367], [4.798, 2.343, 12.282], [9.394, 0.018, 7.567], [8.399, 1.873, 10.603], [1.881, 5.372, 11.279], [2.123, 1.965, 6.229], [7.272, 8.978, 12.057], [1.644, 6.954, 11.689], [3.116, 5.158, 10.284], [6.756, 10.362, 6.651], [8.835, 9.25, 5.383], [5.6, 3.143, 16.482], [8.356, 4.472, 10.163], [10.26, 2.956, 9.024], [2.582, 0.539, 6.816], [6.294, 7.138, 6.874], [6.74, 9.301, 10.481], [7.734, 7.048, 6.193], [5.472, 5.166, 11.015], [5.534, 8.4, 15.534], [6.271, 9.633, 14.7], [10.343, 8.514, 14.926], [2.988, 9.033, 10.433], [1.871, 0.748, 10.891], [10.331, 5.324, 7.805], [9.133, 5.438, 13.806], [0.614, 5.116, 10.285], [8.696, 3.049, 9.55], [5.618, 0.503, 15.221], [3.7, 4.014, 6.126], [5.811, 8.595, 9.366], [5.803, 2.23, 20.488], [2.294, 6.862, 22.777], [5.791, 0.179, 24.305], [0.543, 0.492, 22.479], [5.79, 2.986, 24.243], [2.266, 4.852, 17.354], [9.294, 1.612, 22.772], [5.78, 6.039, 18.925], [2.086, 4.138, 20.169], [2.291, 0.179, 24.3], [3.897, 2.84, 20.106], [5.052, 6.162, 16.845], [5.795, 8.239, 24.251], [5.795, 6.863, 22.782], [2.945, 4.979, 14.898], [1.655, 8.426, 18.286], [4.044, 9.528, 23.876], [0.515, 6.245, 19.059], [0.545, 9.53, 23.875], [7.424, 7.224, 18.568], [4.043, 0.494, 22.485], [9.294, 5.427, 24.302], [5.789, 5.426, 24.305], [7.548, 8.271, 22.3], [4.997, 4.693, 15.472], [0.543, 5.746, 22.483], [2.058, 0.139, 18.449], [2.269, 1.733, 20.684], [2.292, 5.426, 24.298], [4.043, 5.746, 22.482], [2.29, 2.986, 24.238], [7.543, 5.747, 22.49], [1.588, 1.447, 13.345], [4.037, 3.016, 22.288], [0.541, 4.275, 23.867], [2.512, 9.705, 20.145], [0.543, 8.266, 22.297], [0.586, 1.576, 18.593], [0.5, 2.813, 20.188], [4.04, 4.276, 23.869], [5.792, 1.612, 22.776], [9.268, 1.824, 20.713], [4.369, 4.635, 19.267], [7.545, 9.529, 23.881], [3.812, 9.939, 17.236], [2.292, 1.611, 22.769], [4.542, 1.473, 16.572], [2.297, 8.237, 24.246], [9.292, 2.988, 24.241], [0.538, 3.017, 22.284], [2.478, 5.72, 19.145], [7.832, 8.887, 19.701], [0.586, 8.161, 20.1], [5.937, 9.548, 20.09], [7.542, 3.02, 22.29], [7.544, 0.497, 22.491], [9.295, 8.238, 24.254], [9.618, 4.218, 19.668], [3.588, 1.684, 18.4], [7.542, 4.277, 23.874], [7.704, 2.953, 20.022], [4.242, 8.648, 20.343], [9.864, 9.667, 19.635], [9.298, 0.18, 24.302], [9.304, 0.692, 17.745], [2.411, 7.1, 20.674], [3.101, 2.16, 15.48], [8.764, 5.186, 17.049], [7.824, 9.934, 18.072], [4.052, 8.27, 22.295], [5.542, 6.938, 20.659], [9.295, 6.865, 22.782], [0.682, 8.152, 16.56], [8.107, 2.202, 18.283], [8.841, 2.272, 13.229], [4.146, 8.104, 16.754], [4.098, 7.466, 18.628], [7.3, 4.859, 19.429], [0.878, 3.731, 15.209], [8.363, 7.06, 15.242], [7.823, 9.441, 15.035], [8.53, 3.528, 15.218], [9.637, 7.62, 17.471], [6.702, 7.205, 11.909], [9.068, 5.889, 18.735], [4.246, 3.35, 13.461], [0.608, 6.253, 15.865], [0.671, 10.159, 16.885], [9.712, 0.01, 14.058], [2.293, 9.39, 12.812], [8.941, 6.055, 11.711], [9.212, 7.236, 20.474], [2.633, 7.815, 15.829], [9.22, 1.367, 15.88], [6.65, 5.144, 14.718], [2.287, 3.156, 14.031]]}, "run_times": ["melt and quench of 2 cells with the learned potential PET-MAD, 64 runs (168 atoms): 2,310 to 6,753 s each on 4 vCPUs (AMD EPYC, Intel Xeon).", "r²SCAN relaxation, 128 runs (168 atoms): 128 to 709 s each on 16 vCPUs (AMD EPYC, Intel Xeon).", "HSE06 single point, 4 runs (168 atoms): 451 to 754 s each on 16 vCPUs (AMD EPYC)."]}